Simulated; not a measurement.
{"formula": "Mg4IrPtSn2", "space_group": "P-6m2", "property": "relaxed structure and formation energy", "method": {"name": "r²SCAN", "program": "our DFT code", "known_error": "On alloys and other crystals with few anions or none in our tests, it missed measured formation enthalpies by 0.05 eV per atom and volumes by 1.5% on average. Its competing phases and elements may have used one too. Put on one zero, their energies agreed within 0.13 meV per atom in nine of ten, but about one magnetic run in fifty ended in another state."}, "notes": ["A learned potential took the relaxation's first steps, and DFT finished it. No distortion of lower symmetry was looked for, except any that an order of spins or orbitals brings, so the crystal may be unstable against one.", "The values with spin–orbit coupling rest on a further run, with no atom moved. All the others leave it out. In our tests on six compounds, our DFT code and VASP differed by 0.01 eV per atom on average in the coupling's effect on the formation energy.", "The hull is built from a list of measured and predicted phases of these elements, in the same method. Most of those were relaxed by a learned potential and then loosely by DFT, which in a few left the potential's cell as it was.", "In our tests the cohesive energies of 22 transition metals missed by 0.4 eV per atom on average, and a compound carries its elements' errors in proportion.", "The states at the Fermi level are averaged over about 0.1 eV.", "A label such as Mg1 counts that element's sites, in the structure's order.", "The formation energy is relative to hcp Mg, fcc Ir, fcc Pt and grey Sn.", "Our list of phases has no other structure of this formula, so none was compared.", "r²SCAN puts grey tin, the reference for Sn, about 0.1 eV per atom too far below white tin, the metal (against the real difference in Mehl et al., arXiv:2010.07168). So a metal's formation energy can be about 0.1 eV too high for each Sn atom, as our fit to measured intermetallics also finds, with a wide scatter. That changes its energy above the hull only where elemental Sn is a competing phase."], "values": {"formation_energy_eV_per_atom": -0.543, "energy_above_hull_meV_per_atom": 0, "cohesive_energy_eV_per_atom": 3.81, "band_gap_eV": 0.0, "states_at_fermi_level_per_eV_per_atom": 0.16, "unenhanced_sommerfeld_coefficient_mJ_per_K2_per_mol_of_atoms": 0.37, "density_g_per_cm3": 7.75, "volume_Å3_per_atom": 19.34, "magnetic_order": "none", "formation_energy_with_spin_orbit_eV_per_atom": -0.532, "band_gap_with_spin_orbit_eV": 0.0, "states_at_fermi_level_with_spin_orbit_per_eV_per_atom": 0.16, "dimensions_of_bonding": 3, "is_polar": false, "nearest_neighbours_Å": {"Ir–Sn": 2.64, "Pt–Sn": 2.64, "Mg–Ir": 2.76, "Mg–Pt": 2.84}, "neighbours": {"Mg1": "1 Ir at 2.76 Å, 4 Mg (3 at 2.94 and 1 at 3.06 Å), 3 Pt at 3.05 Å and 3 Sn at 3.05 Å", "Mg2": "1 Pt at 2.84 Å, 4 Mg (1 at 2.90 and 3 at 2.94 Å), 3 Ir at 3.01 Å and 3 Sn at 3.01 Å", "Ir": "3 Sn at 2.64 Å and 8 Mg (2 at 2.76 and 6 at 3.01 Å)", "Pt": "3 Sn at 2.64 Å and 8 Mg (2 at 2.84 and 6 at 3.05 Å)", "Sn1": "3 Ir at 2.64 Å and 6 Mg at 3.01 Å", "Sn2": "3 Pt at 2.64 Å and 6 Mg at 3.05 Å"}, "lowest_mixture_of_other_formulas": [{"formula": "Mg2IrSn", "space_group": "P6_3/mmc", "share_of_atoms": 0.5, "formation_energy_eV_per_atom": -0.452, "structure_is_from": "OQMD"}, {"formula": "Mg2PtSn", "space_group": "Cmc2_1", "share_of_atoms": 0.5, "formation_energy_eV_per_atom": -0.617, "structure_is_by_analogy": true}], "energy_above_that_mixture_meV_per_atom": -8}, "structure": {"cell": {"a": 4.565, "c": 8.573}, "sites": [["Mg", "2g", 0, 0, 0.3217], ["Mg", "2h", "1/3", "2/3", 0.169], ["Ir", "1a", 0, 0, 0], ["Pt", "1d", "1/3", "2/3", 0.5], ["Sn", "1e", "2/3", "1/3", 0], ["Sn", "1f", "2/3", "1/3", 0.5]], "relaxed_in": "r²SCAN", "before_relaxation": {"source": "a calculated one from the Open Quantum Materials Database", "space_group": "P-6m2", "cell": {"a": 4.598, "c": 8.591}, "sites": [["Mg", "2g", 0, 0, 0.3215], ["Mg", "2h", "1/3", "2/3", 0.17], ["Ir", "1a", 0, 0, 0], ["Pt", "1d", "1/3", "2/3", 0.5], ["Sn", "1e", "2/3", "1/3", 0], ["Sn", "1f", "2/3", "1/3", 0.5]]}}, "notes_on_the_results": {"notes": ["The relaxed crystal is itself among the listed phases, one from OQMD.", "No moments survive from a start with parallel spins."]}, "run_times": {"relaxation_and_ground_state": ["The learned potential PET-MAD, first guess at the structure, which DFT may not use (8 atoms): 12 s on 4 vCPUs (AMD EPYC).", "Our DFT code, r²SCAN single point, 4 runs (8 atoms): from 9 s (256 k-points, light settings) to 21 s (726 k-points) on 4 vCPUs (AMD EPYC), summing to 58 s.", "Our DFT code, r²SCAN relaxation (8 atoms, 320 k-points, 6 steps): 22 s on 4 vCPUs (AMD EPYC).", "Our DFT code, r²SCAN relaxation (8 atoms, 726 k-points, 5 steps): 17 s on 16 vCPUs (AMD EPYC).", "Our DFT code, r²SCAN single point with band energies (8 atoms, 405 k-points, bands at 147 k-points): 29 s on 4 vCPUs (AMD EPYC).", "Our DFT code, r²SCAN single point with density of states (8 atoms, 196 k-points, 1,568-point k-mesh for the density of states): 13 s on 4 vCPUs (AMD EPYC).", "Our DFT code, r²SCAN+SOC single point with density of states (8 atoms, 196 k-points, 1,568-point k-mesh for the density of states): 28 s on 16 vCPUs (AMD EPYC).", "Together these used 21 vCPU-minutes."]}}